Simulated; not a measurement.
{"formula": "Ba2Bi2Se5", "space_group": "Ima2", "property": "orbital make-up of the electronic states", "method": {"name": "r²SCAN+rVV10, with Löwdin's projections of the states", "program": "our DFT code", "known_error": "In our tests on 61 crystals, our DFT code and VASP agreed within 0.05 eV on a centre and 1 point on a share nine times in ten, but another choice of orbitals often changes a share by 10 to 60% of itself, and typically moves a centre by 0.1 eV, or by 0.3 for an early metal's d and 0.7 for a metal's p."}, "notes": ["Our DFT code projects the states on free atoms' orbitals, made orthogonal by Löwdin's method, and our own script averages over energy, so counts and shares are approximate.", "A shell's centre is the mean energy of the middle 80% of its filled states, over all its element's atoms, and its marks are the means around their 10% and 90% points. Its count includes its share of the bonds, so a formally empty shell has one too.", "Energies are from the valence-band top, and states are counted down to −17 eV. A shell may have gaps between its marks, so its centre is a mean and needn't be a level. Weight in a distant band can pull a mark far out, and the centre too.", "The shares of the highest filled and the lowest empty state are means over any states that are degenerate with them. Those within 0.3 eV can differ, since a flatter band nearby can outweigh that state.", "The rest of the states lies in shells that aren't named, such as most elements' outer s, or in no orbital, as between the atoms. Most metals' empty p shells aren't projected on, so their neighbours' counts and shares take in part of that weight.", "The empty d shell of Ba is projected on for the shares, and not for the counts.", "The d shell of Ba is wide enough to take in part of the neighbours' states, so its weight in the filled states can be too high.", "These states are calculated without spin–orbit coupling, which would split Ba 5p, Bi 6p and Se 4p, and could mix or swap the make-up of the band edges.", "The remaining notes are on the crystal's structure and ground state.", "The ground state's two gaps alone don't show whether spin–orbit coupling has inverted the bands.", "Without spin–orbit coupling, the gap in r²SCAN+rVV10 of a compound of Pb, Bi or Po can be far wider than the real one, as it is in PbTe and Bi₂Te₃.", "With spin–orbit coupling a gap in r²SCAN+rVV10 is usually too narrow, unless the bands are inverted, so it needn't be nearer the real one than the gap without."], "structure": {"cell": {"a": 19.391, "b": 8.002, "c": 8.027}, "sites": [["Ba", "8c", 0.1033, 0.0218, 0], ["Bi", "4a", 0, 0, 0.4725], ["Bi", "4b", 0.25, 0.538, 0.0653], ["Se", "4b", 0.25, 0.6537, 0.4416], ["Se", "8c", 0.0217, 0.7356, 0.2282], ["Se", "8c", 0.1444, 0.1016, 0.3911]], "relaxed_in": "r²SCAN+rVV10", "starting_structure": "a calculated one from the Alexandria database"}, "values": {"filled_shells": {"Ba 5p": {"electrons_per_atom": 6.0, "centre_eV": -12.89, "lower_mark_eV": -13.5, "upper_mark_eV": -12.0}, "Bi 6s": {"electrons_per_atom": 1.9, "centre_eV": -10.52, "lower_mark_eV": -13.6, "upper_mark_eV": -4.3}, "Bi 6p": {"electrons_per_atom": 2.4, "centre_eV": null, "lower_mark_eV": null, "upper_mark_eV": -1.8}, "Se 4p": {"electrons_per_atom": 4.9, "centre_eV": -1.89, "lower_mark_eV": -4.1, "upper_mark_eV": -0.7}}, "shares_within_0.3_eV_of_the_valence_band_top_percent": {"Se 4p": 73, "Bi 6s": 11, "Bi 6p": 9, "Ba 5d": 4, "the rest": 3}, "shares_within_0.3_eV_of_the_conduction_band_bottom_percent": {"Bi 6p": 69, "Se 4p": 11, "Ba 5d": 2, "Bi 6s": 1, "the rest": 17}, "shares_of_the_highest_filled_state_percent": {"Se 4p": 64, "Bi 6s": 24, "Ba 5d": 11, "Bi 6p": 1, "the rest": 1}, "shares_of_the_lowest_empty_state_percent": {"Bi 6p": 73, "Se 4p": 6, "Ba 5d": 2, "the rest": 18}}, "ground_state": {"method": "r²SCAN+rVV10", "program": "our DFT code", "energy_above_hull_meV_per_atom": 121, "magnetic_order": "none"}, "notes_on_the_results": {"notes": ["Part of Bi 6p lies far down, among the s bands, which pull its lower mark down to −10.9 eV, and can pull its centre too, which comes out at −3.91 eV, so neither is given as a value.", "The highest energy at which Ba 5p holds most of the states is −12.45 eV, with no empty range between that and the next filled states."]}, "run_times": {"this_property": ["Our DFT code, r²SCAN+rVV10 single point with density of states, 2 runs (18 atoms, 4×4×4 k-mesh, 8×8×8 k-mesh for the density of states): 3.0 to 4.2 min each on 16 vCPUs (Intel Xeon).", "Of these, the runs added for the analysis of the shells (methods run: r²SCAN+rVV10) used 49 vCPU-minutes.", "Of these, the runs added for the analysis of the band edges (methods run: r²SCAN+rVV10) used 68 vCPU-minutes.", "A calculation may also rest on runs that weren't added for it."]}}